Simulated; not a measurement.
{"formula": "La5FePb3", "space_group": "P6_3/mcm", "property": "magnetic ground state among collinear orders", "method": {"name": "r²SCAN", "program": "dft", "known_error": "On metals of V to Ni other than oxides and halides in our tests, it told rightly whether a magnet has a net moment or is an antiferromagnet in 82 of 96, made strong magnets' net moments 14% too large on average, and gave moments to 13 of 22 that have no magnetic order. Its competing phases and elements may have used any of our builds. Put on one zero, their energies agreed within 0.13 meV per atom in nine of ten, but about one magnetic run in fifty ended in another state."}, "notes": ["The moments are spins alone, and a site's is that within a sphere whose radius is about 0.4 of its atom's shortest bond.", "A label such as La1 counts that element's sites, in the structure's order.", "The values with spin–orbit coupling rest on a further run, with no atom moved and the spins started along c. All the others leave it out.", "Moments that are too large can reverse the polarisation's sign, as they do in iron.", "r²SCAN puts the magnetic metals Cr, Fe and Co too low in energy beside many of their compounds, so one that has been made can seem unstable, most of all where that element is among its competing phases.", "In our tests r²SCAN made most magnetic metals' net moments too large, a few by over half. A weak moment can be several times too large, and even a large one may not be real."], "caution": "Some of these results are doubtful; see the notes after them.", "values": {"magnetic_order": "ferromagnetic", "kind_of_order_is_decided_in_this_method": true, "net_moment_μB_per_formula_unit": 1.04, "magnetisation_T": 0.041, "site_moments_μB": {"La1": -0.11, "La2": -0.17, "Fe": 2.5, "Pb": 0.09}, "spin_polarisation_at_fermi_level_percent": -76, "with_spin_orbit": {"sizes_of_spin_moments_μB": {"La": 0.14, "Fe": 2.5}, "net_spin_moment_μB_per_formula_unit": 1.02}, "without_it_on_the_same_k_points": {"sizes_of_spin_moments_μB": {"La": 0.14, "Fe": 2.51}, "net_spin_moment_μB_per_formula_unit": 1.13}, "list_of_orders": [{"order": "parallel spins", "energy_meV_per_magnetic_atom": 0}, {"order": "spins opposed in none of the Fe–Fe pairs at 3.59 Å and 1/3 at 9.70 Å", "energy_meV_per_magnetic_atom": 36}, {"order": "spins opposed in none of the Fe–Fe pairs at 3.59 Å and 2/3 at 9.70 Å", "energy_meV_per_magnetic_atom": 77}, {"order": "spins opposed in half of the Fe–Fe pairs at 3.59 Å and 2/3 at 9.70 Å", "energy_meV_per_magnetic_atom": 160}, {"order": "spins opposed in all of the Fe–Fe pairs at 3.59 Å and none at 9.70 Å", "energy_meV_per_magnetic_atom": 184}]}, "structure": {"cell": {"a": 9.7, "c": 7.178}, "sites": [["La", "4d", "1/3", "2/3", 0], ["La", "6g", 0.2483, 0, 0.25], ["Fe", "2b", 0, 0, 0], ["Pb", "6g", 0.6087, 0, 0.25]], "relaxed_in": "r²SCAN", "starting_structure": "a calculated one from the Materials Project"}, "ground_state": {"method": "r²SCAN", "program": "dft", "energy_above_hull_meV_per_atom": 142}, "notes_on_the_results": {"notes": ["By their coarse meshes of k-points, the list's energies can be several meV off.", "The polarisation is averaged over about 0.1 eV, and is negative since it favours the minority spin.", "This is the lowest state found from eight collinear starts. The list's distances and energies, per Fe, are from rougher runs with fewer k-points, on the structure relaxed from parallel spins. With the two compared states relaxed and with the full k-points, the best other state of short period (spins opposed in none of the pairs at 3.59 Å and 2/3 at 9.70 Å) lies 77 meV per Fe higher. An order that turns over less often, as with two layers up and two down, or unevenly, as with one spin in four, lies closer to parallel spins, at +33 meV per Fe with the full k-points, but isn't counted as the best other state. The list leaves out further states, from +172 up."]}}